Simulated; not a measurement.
{"material": "amorphous SiO₂/largely crystalline HfO₂ with an oxide layer of Pa, at 3.6×10¹⁴ cations/cm²", "family": "thinner and thicker dipole layers between amorphous silica and largely crystalline hafnia", "design": {"dopant": "Pa", "codopant": null, "share": 50, "cations": 4}, "added_cations_1e14_per_cm2": {"Pa": 3.63}, "method": "Learned potentials made this structure. NEP89 quenched the two films, and PET-MAD relaxed them, and then, with every mass set to 25 u, melted the middle of the stack at 5000 K, held it at 3200 K for 4.5 ps, cooled it to 1400 K in 9 ps and then to 100 K, and relaxed it. r²SCAN at 500 eV (PAW, Γ point, dipole correction) then relaxed it for up to 12 steps, towards 0.12 eV/Å. Atoms tagged 0 stayed where the potentials put them, and those tagged 2 moved as one body. The undoped stacks' and crystalline oxides' values were calculated beforehand in the DFT code, with the same PAW files. A threshold shift is the vacuum step of a blank, which is the same stack with a layer of HfO₂, less this stack's. The blank's layer has as many cations as this one. What HSE06 adds to the blank is taken from a blank with eight. No cell was tested for whether bonds still join the silica to the hafnia.", "check_against_measurements": "At this dose the method failed its check. With La, Al and Y, mean shifts from the blank were 0.165 V off, where predicting no shift gives 0.166, though the three came out in the measured order. From the stack with no layer, which wasn't the check's zero, they were 0.05 V off. The measured values were interpolated or scaled from other doses, and the other elements and quantities are unchecked at this one. No measured shift was compared for Pa.", "limits": "There is no silicon channel, gate metal or fixed charge, and the layer was put at the interface by hand. The potentials have no explicit long-range electrostatics. PET-MAD's energies favour large dipoles more than r²SCAN's do, so it probably exaggerates differences between layers. The slab's free faces can set its gap. The melt's height is fixed by an assumed volume for each oxide, which the added thickness mostly repeats.", "note": "This is one small glass. Its step scatters from glass to glass by 0.6 to 1.2 V, depending on the layer, so only the mean of many is a prediction. A state's shares are as the DFT code divides it among the atoms, and another division would give other shares.", "zero_of_the_shifts": "The blank only adds HfO₂ to HfO₂, which should shift nothing, yet its vacuum step lies 0.21 ± 0.05 V from that of the stack with no layer, for an unknown cause. So the zero of these shifts is unsure by about that much, and those from the blank were mostly more negative than the measured ones.", "threshold_shift_of_all_cells_V": {"mean": -0.233, "standard_error": 0.067, "cells": 126, "mean_from_the_stack_with_no_layer": -0.027}, "r2SCAN": {"vacuum_step_hafnia_less_silica_eV": -2.204, "slab_gap_eV": 2.947, "highest_filled_state_shares": {"Si": 0.02, "O": 0.94, "Hf": 0.02, "Pa": 0.02}, "lowest_empty_state_shares": {"Si": 0.0, "O": 0.09, "Hf": 0.0, "Pa": 0.91}, "threshold_shift_V": 1.137, "largest_force_left_eV_per_angstrom": 0.068, "dopants": {"Pa": {"effective_coordination_number": 5.34, "oxygen_bond_angstrom": 2.168, "share_of_its_oxygens_on_Si": 0.52, "share_of_its_oxygens_on_Hf": 0.65}}, "Si_O_Si_bridges": 37, "oxygens_on_one_Si": 22, "O_O_bonds": 0}, "structure_from_the_learned_potentials": {"cell_angstrom": [10.5, 10.5, 28.0], "elements": "Si Si Si O O Si O Si O O O O O Si O Si O Si O O O Si O O Si O O O O O Si Si Si O Si Si O Si O O O O Si O Si O O O O O Si Si O O O Si Si O O O Si O O Si O O O O O O O O Hf O O O Hf O O O O O O O O O O O Hf Hf O O O O Hf O Hf Hf Hf Hf Hf O O O O Hf O Hf O Hf Hf O O O O Hf O O Hf O Hf Hf Hf O O Hf Hf O Hf Hf O O O O Hf O O O O O O O O O O O O O O O O Pa Pa Pa O Pa O O", "tags": "10000010011110101010001000001111110011000001101000111111111011110110100012221221221222211111122111212121121212221121112221122111221221211122122111111111111111", "positions_angstrom": [[4.268, 6.293, 11.772], [4.351, 6.326, 8.857], [2.448, 8.462, 8.008], [2.838, 4.144, 6.168], [7.627, 9.33, 5.31], [5.653, 1.527, 7.758], [5.157, 0.732, 9.047], [7.677, 0.293, 6.005], [6.146, 0.677, 6.438], [0.548, 3.338, 14.201], [5.863, 6.0, 11.744], [3.707, 6.207, 10.291], [3.864, 7.781, 12.231], [7.079, 5.138, 6.111], [7.844, 7.678, 12.148], [1.261, 4.443, 6.418], [1.958, 3.802, 10.366], [0.442, 7.311, 6.359], [3.993, 10.376, 11.222], [1.574, 8.473, 6.625], [0.241, 3.421, 5.617], [9.214, 2.897, 5.933], [10.224, 6.809, 12.544], [8.537, 1.519, 5.274], [8.112, 7.9, 5.941], [5.745, 7.101, 8.699], [7.882, 7.853, 7.562], [10.353, 6.924, 7.81], [9.896, 3.704, 10.234], [8.182, 5.003, 12.442], [0.201, 7.377, 9.361], [9.42, 8.056, 11.926], [3.927, 4.508, 17.912], [0.583, 5.99, 10.084], [7.291, 6.694, 8.551], [4.309, 4.074, 6.847], [1.79, 7.611, 16.545], [7.443, 6.199, 11.6], [3.362, 9.729, 8.356], [4.557, 2.524, 7.159], [8.149, 4.062, 5.549], [8.451, 0.153, 7.423], [8.473, 1.536, 8.291], [9.671, 8.182, 10.311], [3.754, 0.211, 9.647], [7.405, 5.312, 7.702], [1.45, 8.38, 9.274], [3.285, 7.091, 7.923], [7.002, 2.208, 8.361], [9.685, 7.836, 5.506], [3.484, 8.284, 13.7], [9.682, 2.239, 10.95], [7.85, 6.254, 10.003], [3.621, 5.226, 12.744], [8.866, 2.426, 12.347], [0.704, 6.858, 15.671], [2.121, 2.275, 10.86], [9.006, 1.296, 9.811], [0.668, 1.7, 11.357], [4.376, 4.826, 8.281], [1.765, 2.598, 14.954], [2.456, 4.474, 18.631], [3.173, 2.31, 12.067], [0.702, 4.465, 9.613], [0.984, 4.418, 8.038], [2.621, 1.379, 9.617], [1.947, 8.844, 13.871], [9.368, 2.627, 7.531], [5.763, 6.911, 16.928], [7.318, 6.586, 5.376], [1.026, 5.926, 5.78], [5.529, 4.662, 5.921], [1.251, 10.132, 18.61], [3.769, 6.444, 20.903], [6.256, 1.198, 22.662], [3.769, 9.944, 20.905], [6.463, 2.861, 18.506], [6.298, 6.444, 20.706], [1.051, 6.44, 20.727], [10.344, 1.158, 19.004], [6.255, 4.695, 22.66], [3.456, 1.19, 22.723], [5.152, 1.139, 18.988], [8.696, 8.192, 22.726], [1.01, 4.691, 22.683], [6.256, 8.2, 22.656], [9.025, 2.937, 20.911], [9.278, 0.931, 15.042], [6.503, 9.928, 18.59], [8.997, 1.192, 17.126], [5.294, 8.222, 19.089], [7.556, 4.581, 18.616], [8.303, 6.554, 17.248], [6.298, 9.951, 20.702], [2.308, 6.441, 22.306], [10.474, 10.102, 16.999], [1.258, 6.362, 18.6], [8.959, 4.604, 17.104], [10.143, 1.189, 21.206], [10.158, 5.015, 13.45], [7.549, 9.942, 22.29], [0.198, 5.832, 16.878], [1.052, 9.942, 20.725], [4.437, 1.306, 15.321], [10.402, 4.672, 19.072], [2.307, 2.94, 22.306], [5.054, 4.952, 19.011], [10.14, 4.689, 21.208], [5.972, 4.314, 14.519], [7.548, 6.442, 22.293], [2.307, 9.941, 22.307], [9.025, 9.94, 20.909], [0.113, 8.165, 18.9], [5.178, 9.927, 17.077], [6.3, 2.94, 20.703], [4.113, 5.018, 14.625], [7.66, 1.252, 18.705], [7.816, 8.301, 18.978], [7.548, 2.938, 22.292], [3.456, 8.191, 22.722], [4.887, 4.694, 21.187], [3.858, 1.072, 17.229], [6.718, 6.579, 18.63], [1.053, 2.935, 20.724], [3.771, 2.942, 20.907], [9.132, 8.375, 17.392], [1.094, 2.875, 18.523], [1.971, 2.339, 16.588], [4.886, 8.195, 21.184], [4.888, 1.194, 21.186], [2.676, 9.893, 17.232], [1.012, 8.193, 22.683], [8.694, 4.688, 22.724], [7.58, 2.821, 16.652], [10.141, 8.192, 21.208], [2.406, 1.313, 18.851], [6.223, 1.802, 13.11], [10.098, 2.928, 17.158], [1.012, 1.193, 22.683], [8.698, 1.188, 22.725], [8.874, 4.701, 14.994], [9.026, 6.441, 20.914], [3.455, 4.693, 22.721], [9.991, 7.962, 15.432], [1.82, 1.062, 14.31], [4.495, 9.472, 14.116], [9.762, 9.454, 12.682], [7.899, 9.882, 16.994], [3.119, 3.377, 14.584], [1.133, 5.928, 14.473], [4.621, 3.091, 17.47], [0.236, 10.035, 14.446], [7.503, 3.095, 13.928], [4.009, 7.993, 17.001], [3.858, 7.111, 14.765], [4.172, 0.904, 13.279], [2.912, 7.369, 18.731], [3.669, 5.425, 16.638]]}, "structure_after_r2SCAN": {"cell_angstrom": [10.5, 10.5, 28.0], "elements": "Si Si Si O O Si O Si O O O O O Si O Si O Si O O O Si O O Si O O O O O Si Si Si O Si Si O Si O O O O Si O Si O O O O O Si Si O O O Si Si O O O Si O O Si O O O O O O O O Hf O O O Hf O O O O O O O O O O O Hf Hf O O O O Hf O Hf Hf Hf Hf Hf O O O O Hf O Hf O Hf Hf O O O O Hf O O Hf O Hf Hf Hf O O Hf Hf O Hf Hf O O O O Hf O O O O O O O O O O O O O O O O Pa Pa Pa O Pa O O", "tags": "10000010011110101010001000001111110011000001101000111111111011110110100012221221221222211111122111212121121212221121112221122111221221211122122111111111111111", "positions_angstrom": [[4.153, 6.281, 11.752], [4.351, 6.326, 8.857], [2.448, 8.462, 8.008], [2.838, 4.144, 6.168], [7.627, 9.33, 5.31], [5.653, 1.527, 7.758], [5.172, 0.728, 9.052], [7.677, 0.293, 6.005], [6.146, 0.677, 6.438], [0.563, 3.179, 14.026], [5.756, 6.187, 11.78], [3.66, 6.167, 10.26], [3.563, 7.719, 12.184], [7.079, 5.138, 6.111], [7.821, 7.679, 12.168], [1.261, 4.443, 6.418], [2.018, 3.807, 10.342], [0.442, 7.311, 6.359], [3.981, 10.334, 11.189], [1.574, 8.473, 6.625], [0.241, 3.421, 5.617], [9.214, 2.897, 5.933], [10.134, 6.624, 12.428], [8.537, 1.519, 5.274], [8.112, 7.9, 5.941], [5.745, 7.101, 8.699], [7.882, 7.853, 7.562], [10.353, 6.924, 7.81], [9.963, 3.829, 10.317], [7.986, 4.98, 12.466], [0.22, 7.399, 9.345], [9.404, 7.958, 11.906], [3.747, 4.312, 17.784], [0.718, 6.049, 10.061], [7.291, 6.694, 8.551], [4.309, 4.074, 6.847], [1.663, 7.262, 16.525], [7.345, 6.222, 11.618], [3.362, 9.729, 8.356], [4.557, 2.524, 7.159], [8.149, 4.062, 5.549], [8.451, 0.153, 7.423], [8.473, 1.536, 8.291], [9.655, 8.145, 10.302], [3.76, 0.202, 9.615], [7.405, 5.312, 7.702], [1.43, 8.445, 9.259], [3.285, 7.091, 7.923], [7.002, 2.208, 8.361], [9.685, 7.836, 5.506], [3.261, 8.19, 13.665], [9.703, 2.324, 10.943], [7.789, 6.243, 10.03], [3.576, 5.156, 12.703], [8.965, 2.616, 12.368], [0.575, 6.618, 15.516], [2.134, 2.271, 10.8], [8.987, 1.387, 9.834], [0.674, 1.715, 11.268], [4.376, 4.826, 8.281], [1.763, 2.466, 14.787], [2.305, 4.288, 18.548], [3.165, 2.254, 12.026], [0.781, 4.523, 9.613], [0.984, 4.418, 8.038], [2.637, 1.376, 9.563], [1.708, 8.586, 13.937], [9.368, 2.627, 7.531], [5.543, 6.698, 16.746], [7.318, 6.586, 5.376], [1.026, 5.926, 5.78], [5.529, 4.662, 5.921], [1.277, 9.702, 18.4], [3.61, 6.243, 20.695], [6.097, 0.996, 22.454], [3.61, 9.742, 20.696], [6.33, 2.673, 18.322], [6.139, 6.243, 20.497], [0.892, 6.239, 20.518], [10.233, 0.915, 18.824], [6.096, 4.494, 22.451], [3.297, 0.989, 22.514], [5.015, 0.951, 18.77], [8.537, 7.991, 22.517], [0.851, 4.489, 22.474], [6.097, 7.999, 22.447], [8.866, 2.736, 20.702], [9.255, 0.812, 14.98], [6.391, 9.754, 18.409], [8.928, 0.978, 17.063], [5.063, 8.002, 18.863], [7.41, 4.384, 18.497], [8.11, 6.32, 17.034], [6.139, 9.75, 20.493], [2.148, 6.24, 22.097], [10.374, 9.841, 16.855], [1.128, 6.219, 18.408], [8.873, 4.395, 17.033], [9.984, 0.988, 20.997], [10.067, 4.783, 13.209], [7.39, 9.741, 22.082], [0.045, 5.61, 16.724], [0.893, 9.741, 20.516], [4.598, 1.236, 15.202], [10.231, 4.524, 18.867], [2.148, 2.738, 22.097], [4.902, 4.785, 18.832], [9.981, 4.488, 21.0], [5.885, 4.31, 14.521], [7.389, 6.24, 22.084], [2.148, 9.74, 22.098], [8.866, 9.739, 20.7], [-0.193, 7.885, 18.725], [5.06, 9.73, 16.904], [6.141, 2.739, 20.494], [4.029, 4.945, 14.582], [7.517, 1.059, 18.572], [7.596, 8.085, 18.762], [7.389, 2.737, 22.083], [3.297, 7.99, 22.514], [4.728, 4.492, 20.978], [3.761, 0.904, 16.994], [6.549, 6.349, 18.415], [0.894, 2.734, 20.515], [3.612, 2.741, 20.698], [8.95, 8.135, 17.192], [1.004, 2.589, 18.36], [1.909, 2.186, 16.429], [4.727, 7.994, 20.976], [4.729, 0.992, 20.977], [2.552, 9.739, 16.772], [0.853, 7.991, 22.474], [8.535, 4.487, 22.515], [7.488, 2.646, 16.527], [9.982, 7.99, 20.999], [2.291, 0.987, 18.622], [6.206, 1.83, 12.951], [10.013, 2.712, 17.024], [0.853, 0.992, 22.474], [8.539, 0.987, 22.516], [8.853, 4.427, 14.864], [8.867, 6.24, 20.705], [3.296, 4.492, 22.512], [9.898, 7.748, 15.31], [1.878, 0.912, 14.186], [4.176, 9.442, 14.054], [9.79, 9.323, 12.708], [7.785, 9.712, 16.834], [3.144, 3.234, 14.507], [1.026, 5.705, 14.321], [4.456, 2.924, 17.324], [0.202, 9.934, 14.478], [7.412, 3.045, 13.951], [3.878, 7.904, 16.89], [3.721, 7.047, 14.728], [4.209, 0.88, 13.181], [2.397, 7.891, 18.717], [3.447, 5.311, 16.585]]}, "run_times": ["melt and quench of 2 cells with the learned potential PET-MAD, 64 runs (158 atoms): 2,570 to 5,644 s each on 4 vCPUs (AMD EPYC, Intel Xeon).", "r²SCAN relaxation, 128 runs (158 atoms): 248 to 4,506 s each on 16 vCPUs (AMD EPYC, Intel Xeon).", "HSE06 single point, 4 runs (158 atoms): 393 to 903 s each on 16 vCPUs (AMD EPYC, Intel Xeon)."]}